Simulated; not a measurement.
{"formula": "Sc5Ni2", "space_group": "C2/c", "property": "Bader charges", "method": {"name": "r²SCAN, with Bader's analysis of the density", "program": "our DFT code", "known_error": "In our tests on over 100 crystals, our DFT code's and VASP's mean charges of an element differed by 0.01 e in the median, and by about 0.3 e at most, in perchlorates, where our DFT code's match a calculation with all the electrons."}, "notes": ["Sites are numbered by element in the order of the structure's list, and are given only where an element's atoms differ by 0.05 e or more.", "A Bader charge is not an oxidation state: in a salt it's usually smaller, and in an alloy it also counts how the atoms share the space.", "Our own script averages the atoms' charges, and gives any maximum of the density on a bond between two like atoms of a non-metal or metalloid to those atoms.", "Electrons between the atoms, as in an electride, count as an atom's unless the density has a maximum there."], "values": {"mean_charges_e": {"Sc": 1.15, "Ni": -2.88}, "charges_of_unlike_sites_e": {"Sc1": 1.29, "Sc2": 1.26, "Sc3": 0.97}, "mean_basin_volumes_Å3": {"Sc": 15.2, "Ni": 32.4}}, "structure": {"cell": {"a": 15.143, "b": 5.945, "c": 6.283, "beta": 95.96}, "sites": [["Sc", "4e", 0, 0.0632, 0.25], ["Sc", "8f", 0.0948, 0.3815, 0.9221], ["Sc", "8f", 0.2193, 0.0612, 0.3103], ["Ni", "8f", 0.1105, 0.2128, 0.5613]], "relaxed_in": "r²SCAN", "starting_structure": "a calculated one from the Alexandria database"}, "ground_state": {"method": "r²SCAN", "program": "our DFT code", "energy_above_hull_meV_per_atom": 10, "magnetic_order": "none"}, "run_times": {"this_property": ["Our DFT code, r²SCAN single point with Bader charges (14 atoms, 360 k-points): 28 s on 16 vCPUs (AMD EPYC)."]}}